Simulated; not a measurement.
{"formula": "MgAgSb", "space_group": "Pnma", "property": "electric field gradients and quadrupole couplings", "method": {"name": "r²SCAN", "program": "dft", "known_error": "In our tests on 74 crystals, 83 quadrupole couplings of various elements lay typically 10% from the measured ones, and within 25% four times in five, though small ones can be far off."}, "notes": ["The gradients are for atoms at rest. Vzz is the tensor's principal value of largest size. A coupling is the size of eQVzz/h, for the isotope's tabulated quadrupole moment Q (Stone, IAEA, INDC(NDS)-0833, 2021).", "Spin–orbit coupling is left out, which can move the gradients at and beside Sb. In our tests it moved some heavy elements' by next to nothing, and Bi's in Bi₂Se₃ by over half."], "caution": "Some of these results are doubtful; see the notes after them.", "structure": {"cell": {"a": 7.605, "b": 4.408, "c": 8.027}, "sites": [["Mg", "4c", 0.0457, 0.25, 0.2073], ["Ag", "4c", 0.1015, 0.25, 0.5677], ["Sb", "4c", 0.2243, 0.25, 0.8963]], "relaxed_in": "r²SCAN", "starting_structure": "a calculated one from the Open Quantum Materials Database"}, "values": {"sites": {"Mg": {"Vzz_1e21_V_per_m2": -1.03, "asymmetry": 0.29, "isotope": "25Mg", "quadrupole_coupling_size_MHz": 4.96, "highest_NQR_line_MHz": 1.46}, "Ag": {"Vzz_1e21_V_per_m2": 0.98, "asymmetry": 0.91}, "Sb": {"Vzz_1e21_V_per_m2": 14.8, "asymmetry": 0.64, "Vzz_axis": "at 42° to its shortest bond (to Ag)", "isotope": "121Sb", "quadrupole_coupling_size_MHz": 195, "highest_NQR_line_MHz": 54.8}}}, "ground_state": {"method": "r²SCAN", "program": "dft", "energy_above_hull_meV_per_atom": 46, "magnetic_order": "none"}, "notes_on_the_results": {"notes": ["By Löwdin's projections, Sb's p orbital along the axis of Vzz holds 1.43 electrons, and the two across it 1.58 each on average. These counts move charge from anions to cations, so they compare only between sites with like neighbours, and to about 0.03 electron. In our tests an imbalance of under 0.2 electron followed the gradient poorly.", "At Mg and Ag, a coarser mesh of k-points may change the gradient by up to a quarter, or by 0.04 × 10²¹ V/m² where it is small.", "Where the asymmetry is near 1, Vzz's sign and axis say little.", "The remaining notes are on the crystal's structure and ground state.", "Another structure of this formula, one from the Materials Project in space group F-43m, lies 27 meV per atom below the crystal.", "Another structure of this formula, a measured one (COD 1543081) in space group I-4c2, lies 24 meV per atom below the crystal."]}, "run_times": {"this_property": ["r²SCAN single point with electric field gradients, 2 runs (12 atoms): 7 s (350 k-points) and 29 s (756 k-points) on 16 vCPUs.", "r²SCAN single point (12 atoms, 350 k-points): 24 s on 16 vCPUs (Intel Xeon).", "Together these used 16 vCPU-minutes."]}}